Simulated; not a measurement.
{"formula": "C9H7N7", "space_group": "Pc", "property": "electric field gradients and quadrupole couplings", "method": {"name": "r²SCAN+rVV10", "program": "dft", "known_error": "In our tests on 74 crystals, 83 quadrupole couplings of various elements lay typically 10% from the measured ones, and within 25% four times in five, though small ones can be far off."}, "notes": ["The gradients are for atoms at rest. Vzz is the tensor's principal value of largest size. A coupling is the size of eQVzz/h, for the isotope's tabulated quadrupole moment Q (Stone, IAEA, INDC(NDS)-0833, 2021). A site's number counts its element's sites in the structure's order.", "Our tests had no ²H, and no ¹⁴N in a molecule. Where water or a CH₃, NH₃ or NH₄ group turns, a measured coupling is an average, and can be far smaller.", "The remaining notes are on the crystal's structure and ground state.", "In a crystal of molecules, the gap in r²SCAN+rVV10 was typically 35 to 45% narrower than by G₀W₀ in our tests."], "caution": "Some of these results are doubtful; see the notes after them.", "values": {"sites": {"C1": {"Vzz_1e21_V_per_m2": -2.23, "asymmetry": 0.48}, "C2": {"Vzz_1e21_V_per_m2": -1.93, "asymmetry": 0.92}, "C3": {"Vzz_1e21_V_per_m2": 3.04, "asymmetry": 0.12}, "C4": {"Vzz_1e21_V_per_m2": 3.27, "asymmetry": 0.19}, "C5": {"Vzz_1e21_V_per_m2": 2.73, "asymmetry": 0.32}, "C6": {"Vzz_1e21_V_per_m2": 2.81, "asymmetry": 0.3}, "C7": {"Vzz_1e21_V_per_m2": -3.27, "asymmetry": 0.36}, "C8": {"Vzz_1e21_V_per_m2": -2.52, "asymmetry": 0.09}, "C9": {"Vzz_1e21_V_per_m2": -2.65, "asymmetry": 0.12}, "H1": {"Vzz_1e21_V_per_m2": 2.81, "asymmetry": 0.08, "isotope": "2H", "quadrupole_coupling_size_MHz": 0.194, "highest_NQR_line_MHz": 0.149}, "H2": {"Vzz_1e21_V_per_m2": 2.85, "asymmetry": 0.06, "isotope": "2H", "quadrupole_coupling_size_MHz": 0.197, "highest_NQR_line_MHz": 0.151}, "H3": {"Vzz_1e21_V_per_m2": 2.71, "asymmetry": 0.08, "isotope": "2H", "quadrupole_coupling_size_MHz": 0.187, "highest_NQR_line_MHz": 0.144}, "H4": {"Vzz_1e21_V_per_m2": 2.75, "asymmetry": 0.08, "isotope": "2H", "quadrupole_coupling_size_MHz": 0.19, "highest_NQR_line_MHz": 0.146}, "H5": {"Vzz_1e21_V_per_m2": 2.76, "asymmetry": 0.1, "isotope": "2H", "quadrupole_coupling_size_MHz": 0.191, "highest_NQR_line_MHz": 0.148}, "H6": {"Vzz_1e21_V_per_m2": 2.79, "asymmetry": 0.1, "isotope": "2H", "quadrupole_coupling_size_MHz": 0.193, "highest_NQR_line_MHz": 0.15}, "H7": {"Vzz_1e21_V_per_m2": 2.33, "asymmetry": 0.18, "isotope": "2H", "quadrupole_coupling_size_MHz": 0.161, "highest_NQR_line_MHz": 0.128}, "N1": {"Vzz_1e21_V_per_m2": -8.57, "asymmetry": 0.48, "Vzz_axis": "at 42° to its shortest bond (to C)", "isotope": "14N", "quadrupole_coupling_size_MHz": 4.24, "highest_NQR_line_MHz": 3.68}, "N2": {"Vzz_1e21_V_per_m2": -4.56, "asymmetry": 0.16, "Vzz_axis": "at 89° to its shortest bond (to C)", "isotope": "14N", "quadrupole_coupling_size_MHz": 2.26, "highest_NQR_line_MHz": 1.78}, "N3": {"Vzz_1e21_V_per_m2": -8.04, "asymmetry": 0.59, "Vzz_axis": "at 41° to its shortest bond (to C)", "isotope": "14N", "quadrupole_coupling_size_MHz": 3.97, "highest_NQR_line_MHz": 3.57}, "N4": {"Vzz_1e21_V_per_m2": -9.43, "asymmetry": 0.41, "Vzz_axis": "at 39° to its shortest bond (to C)", "isotope": "14N", "quadrupole_coupling_size_MHz": 4.66, "highest_NQR_line_MHz": 3.98}, "N5": {"Vzz_1e21_V_per_m2": -9.15, "asymmetry": 0.61, "Vzz_axis": "at 46° to its shortest bond (to N)", "isotope": "14N", "quadrupole_coupling_size_MHz": 4.52, "highest_NQR_line_MHz": 4.08}, "N6": {"Vzz_1e21_V_per_m2": 5.03, "asymmetry": 0.71, "Vzz_axis": "at 76° to the line to its nearest atom, an H", "isotope": "14N", "quadrupole_coupling_size_MHz": 2.48, "highest_NQR_line_MHz": 2.31}, "N7": {"Vzz_1e21_V_per_m2": -9.48, "asymmetry": 0.39, "Vzz_axis": "at 54° to its shortest bond (to N)", "isotope": "14N", "quadrupole_coupling_size_MHz": 4.69, "highest_NQR_line_MHz": 3.97}}}, "structure": {"cell": {"a": 3.6, "b": 7.729, "c": 15.44, "beta": 92.56}, "sites": [["C", "2a", 0, 0.0001, 0], ["C", "2a", 0.1065, 0.1382, 0.9424], ["C", "2a", 0.1165, 0.3096, 0.9713], ["C", "2a", 0.209, 0.0995, 0.8584], ["C", "2a", 0.2331, 0.4396, 0.9174], ["C", "2a", 0.3277, 0.2288, 0.804], ["C", "2a", 0.34, 0.3983, 0.8342], ["C", "2a", 0.4691, 0.4556, 0.193], ["C", "2a", 0.6233, 0.314, 0.3101], ["H", "2a", 0.0334, 0.3429, 0.0358], ["H", "2a", 0.1946, 0.0321, 0.3347], ["H", "2a", 0.2372, 0.4277, 0.4399], ["H", "2a", 0.4188, 0.1961, 0.7401], ["H", "2a", 0.3595, 0.4453, 0.6496], ["H", "2a", 0.6706, 0.282, 0.3777], ["H", "2a", 0.7488, 0.1333, 0.1057], ["N", "2a", 0.0543, 0.1682, 0.4886], ["N", "2a", 0.4682, 0.4661, 0.2812], ["N", "2a", 0.6139, 0.3074, 0.1706], ["N", "2a", 0.7142, 0.2177, 0.2451], ["N", "2a", 0.7954, 0.1353, 0.6123], ["N", "2a", 0.8416, 0.0206, 0.0765], ["N", "2a", 0.9245, 0.2472, 0.5591]], "relaxed_in": "r²SCAN+rVV10", "starting_structure": "a measured one from the Crystallography Open Database"}, "ground_state": {"method": "r²SCAN+rVV10", "program": "dft", "energy_above_hull_meV_per_atom": 274, "magnetic_order": "none"}, "notes_on_the_results": {"notes": ["By Löwdin's projections, N4's p orbital along the axis of Vzz holds 1.56 electrons, and the two across it 1.11 each on average; N5's p orbital along the axis of Vzz holds 1.47 electrons, and the two across it 1.05 each on average; N7's p orbital along the axis of Vzz holds 1.49 electrons, and the two across it 1.05 each on average. These counts move charge from anions to cations, so they compare only between sites with like neighbours, and to about 0.03 electron. In our tests such counts followed large changes of a gradient, but not always those of about 10%.", "Where the asymmetry is near 1, Vzz's sign and axis say little.", "The remaining notes are on the crystal's structure and ground state.", "Its volume ends 5% smaller than in the measured structure from which it began. The calculation leaves out thermal and zero-point expansion."]}, "run_times": {"this_property": ["r²SCAN+rVV10 single point with electric field gradients (46 atoms, 96 k-points): 13 s on 16 vCPUs (AMD EPYC).", "r²SCAN+rVV10 single point (46 atoms, 96 k-points): 44 s on 16 vCPUs (Intel Xeon).", "Together these used 15 vCPU-minutes."]}}